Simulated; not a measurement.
{"material": "amorphous Sn₆₀Ga₂₁Al₁₉ oxide", "nominal_atomic_percent": {"Al": 6.79, "Ga": 7.5, "O": 64.29, "Sn": 21.43}, "how_its_cells_were_made": "The learned potential PET-MAD-S 1.6 cooled 6 melts of about 98 atoms (starting temperature 3100 to 3700 K) at 69 to 82 K/ps, with its pressure corrected to DFT's, to 45% of their starting temperature, and then to 300 K in a few ps. VASP, in r²SCAN+rVV10 without spin, then relaxed each glass's atoms and volume at 0 K. Springs kept the hot anions from pairing. So fast a quench leaves more disorder than a real glass has, and the composition may really crystallise or unmix.", "cells": 6, "density": {"method": "The volume that VASP's r²SCAN+rVV10 gave after the learned potential's quench.", "known_error": "It was 4% from the measured density (root mean square) in 45 oxide glasses and dense films.", "g_per_cm3": 5.89}, "thermal_conductivity": {"method": "Calculated by the harmonic theory of Allen and Feldman, in r²SCAN+rVV10 without spin, by our plane-wave PAW DFT code. That relaxed each cell's atoms again at its volume, to 0.003 eV/Å, and found its force constants by perturbation theory, at 500 eV and Γ. They were interpolated to 4×4×4 wavevectors, with the long-ranged forces of the Born charges. A mode's diffusivity sums its couplings to the others by the heat flux, and we gave that sum's delta function a Gaussian's standard deviation of 1.2 meV, which is four spacings of the lower half of the modes. The modes have Bose–Einstein statistics, and the structure is frozen at every temperature. Anharmonicity, the long free paths of sound waves, any electrons' heat and a film's interfaces are left out.", "known_error": "It usually reads low, and it failed its check on films. For about 55 bulk oxide glasses at room temperature, it gave a median 0.8 of the measured value, and 0.65 to 1.1 for eight in ten. About a quarter of those were measured as diffusivities, which we multiplied by our own heat capacities. For 19 oxide and nitride films the median was 0.8 too, but that range was 0.5 to 1.6, and it predicted the changes between one laboratory's films no better than assuming none. In–Zn and In–Ga–Zn oxides read 0.45 to 0.75, and no oxide of Hf or Zr could be checked. Other temperatures are nearly unchecked, and the cold values can be much lower still, as Si₃N₄'s was at 100 K.", "numerical_tests": "In tests on three to fourteen oxide cells each, other k-points, a higher cutoff or HSE06 moved the value at 300 K by under 2%. Twice the atoms moved Al₂O₃'s by 2%, and SiO₂'s by −1 ± 8%. VASP's force constants, with our own sum, agreed within 3% in two cells.", "at_300_k_w_per_m_k": 0.844, "its_standard_error_over_the_cells": 0.02, "by_cell_at_300_k_w_per_m_k": {"1": 0.857, "2": 0.846, "3": 0.899, "4": 0.868, "5": 0.86, "6": 0.735}, "thermal_diffusivity_at_300_k_mm2_per_s": 0.337, "by_temperature_w_per_m_k": {"100 K": 0.427, "150 K": 0.587, "200 K": 0.702, "250 K": 0.785, "300 K": 0.844, "400 K": 0.919, "500 K": 0.961, "600 K": 0.986}}, "minimum_thermal_conductivity": {"method": "Cahill and Pohl's formula, for comparison, with the speeds of sound from Voigt's averages of VASP's r²SCAN+rVV10 elastic constants. For those a learned potential proposed how the ions follow a strain.", "known_error": "For about 75 oxides and nitrides, the value at 300 K was a median 1.0 times the measured one, and 0.7 to 1.6 for eight in ten. Such cells' Young's moduli average about a fifth under the measured ones, so the speeds are probably a tenth low.", "longitudinal_and_transverse_speeds_km_per_s": [5.66, 2.95], "at_300_k_w_per_m_k": 1.1, "at_high_temperature_w_per_m_k": 1.2}, "thermodynamics": {"method": "Our harmonic sums over the same r²SCAN+rVV10 modes of our DFT code, at constant volume.", "known_error": "They weren't checked against measurements. They leave out anharmonicity, expansion, the glass transition and the configurational entropy.", "heat_capacity_j_per_g_k": {"100 K": 0.164, "150 K": 0.254, "200 K": 0.327, "250 K": 0.383, "300 K": 0.425, "400 K": 0.48, "500 K": 0.512, "600 K": 0.532}, "vibrational_entropy_at_300_k_j_per_k_and_mole_of_atoms": 18.1, "zero_point_energy_mev_per_atom": 73.4}, "vibrations": {"method": "Our sums over the same harmonic r²SCAN+rVV10 modes and Allen–Feldman diffusivities of our DFT code, with the cells pooled. A participation ratio is 1 where all atoms share a mode's energy equally.", "known_error": "They weren't checked against measurements. In four cells of various glasses, VASP's wavenumbers agreed within about 5 cm⁻¹ (root mean square). So small a cell describes the lowest band poorly, and overstates a localised mode's participation ratio.", "columns": ["per cent of the modes", "their mean diffusivity in mm²/s", "per cent of the conductivity at 300 K", "their mean participation ratio at Γ", "per cent of the infrared intensity at Γ, by the Born charges of every cell"], "by_wavenumber_per_cm": {"0 to 50": [1.0, 1.198, 4.8, 0.15, 0.1], "50 to 100": [5.6, 0.588, 13.1, 0.24, 0.8], "100 to 150": [8.7, 0.46, 15.8, 0.3, 1.4], "150 to 200": [9.1, 0.409, 14.2, 0.36, 3.0], "200 to 250": [9.0, 0.349, 11.6, 0.4, 5.5], "250 to 300": [8.1, 0.303, 8.7, 0.4, 7.5], "300 to 350": [6.8, 0.255, 5.8, 0.36, 7.0], "350 to 400": [5.8, 0.213, 3.8, 0.31, 7.1], "400 to 450": [6.0, 0.216, 3.8, 0.29, 8.4], "450 to 500": [6.2, 0.248, 4.1, 0.3, 10.1], "500 to 550": [6.2, 0.261, 4.0, 0.29, 12.4], "550 to 600": [5.8, 0.255, 3.3, 0.29, 11.0], "600 to 650": [5.2, 0.224, 2.4, 0.24, 7.5], "650 to 700": [4.9, 0.225, 2.0, 0.23, 6.7], "700 to 750": [4.7, 0.189, 1.4, 0.18, 4.7], "750 to 800": [3.8, 0.143, 0.8, 0.14, 3.3], "800 to 850": [2.5, 0.1, 0.3, 0.07, 2.7], "850 to 900": [0.7, 0.045, 0.0, 0.05, 0.8], "900 to 950": [0.2, 0.025, 0.0, 0.03, 0.2]}}, "dielectric_response": {"method": "Perturbation theory in r²SCAN+rVV10 by our DFT code, on a shifted 2×2×2 mesh, with the ions' part from the harmonic modes at Γ. One soft mode can dominate that part in a cell, so these are medians over every cell.", "known_error": "These weren't themselves checked against measurements. In 356 oxide cells both constants were a median 2% above those of a method in VASP, whose static constant erred by about 25% against measured oxides. That one was 1.6 to 1.8 times too high for five of nine films with much La or Zr, and only 0.4 to 0.6 of the four highest measured constants, those of Nb₂O₅, SrTa₂O₆, LaLuO₃ and a bismuth borate.", "electronic_dielectric_constant": 3.94, "static_dielectric_constant": 13.1, "mean_born_charges_e": {"Al": 2.95, "Ga": 3.06, "O": -2.03, "Sn": 4.08}}, "run_times": ["r²SCAN+rVV10 relaxation, perturbation theory with a field and Allen–Feldman sums in our DFT code, 6 runs (98 atoms): 477 to 816 s each on 16 vCPUs (AMD EPYC, Intel Xeon)."]}